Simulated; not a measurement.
{"formula": "WMoSe4", "space_group": "P-6m2", "property": "point defect", "of": {"defect": "Re on Mo's site"}, "method": {"name": "DD-RSH-CAM supercell at one k-point, with the atoms held where r²SCAN+rVV10 left them after a search in PBEsol, and corrected for its size", "program": "VASP 6.6.1, with our DFT code for the band gap and the permittivities, and pydefect 0.10.1 for the correction", "known_error": "Seventeen donors' levels were 0.19 eV from measured ones on average, but the six deeper than 0.1 eV were 0.4 off and the worst 1.7."}, "notes": ["Charges from +3 to −1 were calculated, in a supercell of 54 atoms whose images lie 9.9 Å apart. There, at one mean-value k-point, away from Γ, VASP relaxed 16 defect structures with PBEsol, and then, with r²SCAN+rVV10, the best at each charge that the defect held. A relaxation stops, often at its first step in the second functional, once it is predicted to gain under 4 meV more in the first or 8 meV in the second, and that gain is counted. One that runs out of steps may have up to 50 meV left. The size correction (after Kumagai and Oba) uses a static permittivity of 6.6 to 15.5 by axis.", "Where Re has a partly filled d or f shell, its levels are less sure, since its structures and spins are r²SCAN's, and a hybrid too can misplace such a shell.", "Only the nearest neighbours are listed, so longer bonds may be left out."], "caution": "The crystal's structure or ground state is in some doubt; see the notes after the results.", "structure": {"cell": {"a": 3.302, "c": 13.122}, "sites": [["W", "1a", 0, 0, 0], ["Mo", "1d", "1/3", "2/3", 0.5], ["Se", "2g", 0, 0, 0.3736], ["Se", "2h", "1/3", "2/3", 0.1269]], "relaxed_in": "r²SCAN+rVV10", "starting_structure": "a calculated one from the Alexandria database"}, "values": {"host_band_gap_eV": 1.4, "stable_charges": [1, 0], "transition_levels": [{"charges": "+1/0", "above_valence_band_eV": 0.88, "below_conduction_band_eV": 0.53}]}, "ground_state": {"method": "r²SCAN+rVV10", "program": "our DFT code", "energy_above_hull_meV_per_atom": 1, "magnetic_order": "none"}, "notes_on_the_results": {"notes": ["VASP then ran DD-RSH-CAM on three of the defect's structures and on the perfect cell, with the atoms held. Those are the states that were stable in r²SCAN or might become so, and the hybrid hasn't tested any other charge. The valence-band top is the perfect cell's highest level, moved by r²SCAN's step from its k-point to the true top, and the gap of 1.4 eV is DD-RSH-CAM's by our DFT code. These values leave out spin–orbit coupling, which narrows the ground state's gap by 0.06 eV. DD-RSH-CAM's share of exact exchange falls from 100% at short range to 8% at long range, which is the inverse of the crystal's electronic permittivity, and is half way between at 0.4 Å. Where a band edge is made of d levels whose shell isn't full, DD-RSH-CAM's gap can be far too wide: by 1 to 3 eV in the monoxides from MnO to NiO (Liu et al., 2020, J. Phys.: Condens. Matter 32, 015502). In our tests it is 0.7 eV too wide in TiO₂, whose shell is empty, and in LiCoO₂, whose cobalt has no moment, it is 6.5 eV where HSE06 gives 4.2.", "As the Fermi level rises through the gap, the defect's charge goes from +1 to 0. (+1/0) lies 0.88 eV above the valence-band top and 0.53 eV below the conduction-band bottom. No negative state was found to be stable in the gap (though the crossing (0/−1) lies only 0.06 eV inside the conduction band).", "Counting from the valence-band top, the study from r²SCAN+rVV10's energies, in HSE06's gap of 1.4 eV, has (+1/0) at 0.91 eV. That puts (+1/0) 0.51 eV below HSE06's conduction-band bottom.", "At a charge of +1, it has 6 Se at 2.51 Å, where Mo had 6 Se at 2.53 Å. At a charge of 0, with one unpaired electron and 57% of the atoms' spin on one Re and one Mo, it has 6 Se at 2.49 to 2.53 Å, where Mo had 6 Se at 2.53 Å.", "The remaining notes are on the crystal's structure and ground state.", "At its size, the gap in r²SCAN+rVV10 is typically 20 to 40% too narrow, by our tests, and can be under half the real one."]}, "run_times": {"this_property": ["Our DFT code, r²SCAN DFPT permittivity and Born charges with their ground state (6 atoms, 300 k-points, further k-points of its own for the field's response): 19 s on 16 vCPUs (AMD EPYC).", "Our DFT code, RPA@r²SCAN dielectric matrix at one q-point with its ground state (6 atoms, 9 k-points, 1,112 empty bands, 150 eV screening cutoff): 36 s on 16 vCPUs (AMD EPYC).", "Our DFT code, DD-RSH-CAM single point (6 atoms, 128 k-points): 25 s on 16 vCPUs (AMD EPYC).", "Our DFT code, DD-RSH-CAM's screened stand-in single point with band energies (6 atoms, 128 k-points, bands at 2 k-points): 67 s on 16 vCPUs (AMD EPYC).", "Our DFT code, r²SCAN single point, 2 runs (6 atoms): 7 s (98 k-points) and 10 s (363 k-points) on 4 vCPUs (AMD EPYC).", "Our DFT code, r²SCAN single point with band energies, 3 runs (6 atoms): from 7 s (98 k-points, bands at 70 k-points) to 16 s (98 k-points, bands at 18 k-points) on 4 vCPUs, summing to 30 s.", "Our DFT code, HSE06 single point with band energies (6 atoms, 128 k-points, bands at 2 k-points): 35 s on 16 vCPUs (AMD EPYC).", "Our DFT code, r²SCAN DFPT Γ-point phonons, permittivity and Born charges with their ground state (6 atoms, 300 k-points, further k-points of its own for the field's response): 34 s on 16 vCPUs (AMD EPYC).", "pydefect, finite-size charge corrections, 17 runs: 2 to 3 s each on 4 vCPUs (AMD EPYC), summing to 50 s.", "Its runs, timed or not, include those on the perfect crystal, and the semilocal search for the defect's structures."]}}